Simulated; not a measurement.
{"formula": "BaHo2CuO5", "space_group": "Pnma", "property": "the electronic and static permittivities, Born charges and optical vibrations at Γ", "method": {"name": "the dielectric response, starting from the crystal as relaxed in PBEsol", "program": "our DFT code", "in_general": "Perturbation theory gives the electronic permittivity and, except in most magnets, the Born charges. Where it can't take the ground state's functional, another stands in. Harmonic vibrations give the ions' part. Against measurements, r²SCAN's electronic permittivity was typically 5% off (HSE06's 2%), at worst 31% high or 66% low, and the top frequency 3%. Across 120 crystals, r²SCAN's static permittivity was typically 4% off below 20, and 21% above. Our DFT code gives the electrons' response and force constants. A repeat uses VASP. Our own scripts take slopes where runs give only forces or Berry phases, impose symmetry and sum rules, find the modes, and apply Gonze and Lee's formulas.", "caveats": ["Our PAW files hold the 4f electrons of Ho in the core, as those of a trivalent ion, so its 4f moments and levels are left out unless a method treats that shell by name."]}, "structure": {"cell": {"a": 12.025, "b": 5.598, "c": 7.063}, "sites": [["Ba", "4c", 0.0952, 0.25, 0.0691], ["Ho", "4c", 0.212, 0.25, 0.6148], ["Ho", "4c", 0.4255, 0.25, 0.8977], ["Cu", "4c", 0.3395, 0.25, 0.2845], ["O", "4c", 0.3999, 0.25, 0.5819], ["O", "8d", 0.0669, 0.5057, 0.6642], ["O", "8d", 0.2273, 0.0034, 0.3561]], "relaxed_in": "PBEsol", "starting_structure": "a measured one from the Crystallography Open Database"}, "values": {"electronic_permittivity": null, "static_permittivity": null, "refractive_index": null, "birefringence": null, "lowest_optical_vibration_at_Γ_in_cm⁻¹": null, "highest_vibration_at_Γ_without_the_longitudinal_shift_in_cm⁻¹": null, "highest_vibration_at_Γ_with_the_longitudinal_shift_in_cm⁻¹": null}, "notes_on_the_results": {"notes": ["Permittivity: no result. This cell's response would need more memory than we allow."]}, "run_times": {"this_calculation": ["Our DFT code, PBEsol DFPT Γ-point phonons, permittivity and Born charges with their ground state, out of memory (72 atoms, 48 k-points, spin-polarised): 14 min on 16 vCPUs (Intel Xeon)."]}}